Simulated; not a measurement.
{"material": "P3₂21 SiO₂(01-11) on Fm-3m Cu(110)", "what": "A dielectric film's permittivity, and the inverse capacitance of its ideal interface, calculated in r²SCAN+rVV10", "check_against_measurements": "The interface capacitance from this method failed its check against measurements, so it is only an ideal, abrupt interface's and shouldn't be taken for a real device's. On six measured capacitors it did worse than guessing, being about 60 m²/F too low for two of amorphous Al₂O₃, for which sapphire stood in, and from 7 too low to 9 too high for the others. The permittivities were far better than guessing, but also missed the bars that were set beforehand: the static one through a few crystals with soft modes, and the electronic one narrowly.", "cell": {"method": "Both lattices are from r²SCAN+rVV10 in VASP, and the electrode is strained to fit the film. This is the pair's smallest fit, whose faces needn't be those that would grow. The learned potential PET-MAD, with D3's dispersion, relaxed 32 placings and chose the endings and how the two lie. r²SCAN+rVV10 in our DFT code then relaxed the stack to 0.01 eV/Å, within any symmetry that it nearly had, and with the electrode's last 3 Å held where that potential left it. The DFT runs have no spin. It wasn't searched for unstable modes, and nothing tests whether the two would react.", "film": {"bulk_lattice_lengths_A": [4.874, 4.874, 5.383], "atoms": 63, "thickness_between_outer_atoms_A": 22.0, "plane_at_the_interface_before_relaxing": "1 O"}, "electrode": {"bulk_lattice_lengths_A": [3.569, 3.569, 3.569], "atoms": 32, "thickness_between_outer_atoms_A": 9.2, "plane_at_the_interface_before_relaxing": "4 Cu", "strain_in_the_plane": "−3.4% and −4.2%"}, "shortest_distance_across": "1.99 Å, from the electrode's Cu to the film's O"}, "with_frozen_ions": {"method": "r²SCAN+rVV10, with electrons and then holes drawn in by a charged sheet over the film. The ions are frozen.", "program": "our DFT code", "no_value": "The gate changed the filling of the film's own levels by more than our limit, which is 2% of the added carriers, with both electrons and holes. That says nothing of a real stack's leakage, since this functional's gaps are too narrow and the levels may belong to the film's cut faces."}, "bulk_crystal": {"method": "The dielectric response of the film's bulk crystal in r²SCAN+rVV10, along the film's normal, at 0 K and in a fixed cell", "program": "our DFT code", "known_error": "Against measurements, the electronic value was 5% too high on average (41 crystals). The static one was a median of 5% off (43), but up to 60% too high where a mode is soft, and over three times too high in rutile.", "pressure_at_this_lattice_GPa": -0.2, "static_permittivity": 4.59, "electronic_permittivity": 2.44}, "structure": {"about": "As relaxed above. The first 63 atoms are the film's.", "cell_in_the_plane_A": [[4.874, 0.0], [2.437, 6.84]], "symbols": "O Si O O Si O O Si O O Si O O Si O O Si O O Si O O Si O O Si O O Si O O Si O O Si O O Si O O Si O O Si O O Si O O Si O O Si O O Si O O Si O O Si O Cu Cu Cu Cu Cu Cu Cu Cu Cu Cu Cu Cu Cu Cu Cu Cu Cu Cu Cu Cu Cu Cu Cu Cu Cu Cu Cu Cu Cu Cu Cu Cu", "positions_A": "3.72 1.23 38.35; 1.43 3.13 36.58; 4.30 6.06 37.68; 2.39 4.20 37.24; 2.82 0.54 37.34; 4.81 3.58 36.69; 1.72 1.59 36.55; 3.81 4.85 36.81; 3.57 -0.05 35.95; 3.60 5.25 35.22; 3.64 0.41 34.44; 1.75 3.42 34.63; 4.66 1.67 34.23; 2.65 4.77 34.05; 2.26 0.90 33.76; 6.54 5.94 33.57; 1.21 2.10 33.68; 3.50 4.29 32.77; 1.11 2.61 32.15; 3.64 4.75 31.22; 4.22 0.90 31.18; 4.64 6.02 31.06; 5.12 2.21 30.83; 2.20 5.16 30.64; 4.18 3.46 30.43; 6.08 6.42 30.44; 1.22 1.91 29.59; 6.00 6.74 28.86; 1.21 2.21 27.99; 4.18 5.16 27.86; 2.17 3.48 27.69; 5.10 6.45 27.55; 4.60 2.56 27.47; 1.73 0.89 27.23; 3.64 3.82 27.14; 6.07 6.19 26.29; 3.63 4.08 25.54; 6.09 6.45 24.68; 1.75 2.54 24.57; 4.61 0.87 24.36; 2.68 3.82 24.26; 4.61 6.78 24.14; 6.62 5.11 23.97; 1.22 1.21 23.82; 3.60 3.55 22.97; 1.22 1.50 22.23; 3.66 3.85 21.38; 6.66 6.79 21.29; 4.63 5.11 21.14; 5.15 1.23 20.95; 2.20 4.21 20.80; 4.22 2.52 20.65; 6.09 5.47 20.55; 1.20 0.95 19.65; 6.00 5.80 18.98; 1.21 1.25 18.06; 4.20 4.17 17.98; 2.19 2.50 17.73; 5.16 5.44 17.64; 4.60 1.58 17.53; 4.18 6.74 17.28; 3.67 2.88 17.11; 6.13 5.23 16.39; 2.70 5.14 6.00; 1.48 0.01 7.22; 2.70 5.14 8.55; 3.92 6.84 9.86; 2.69 5.14 11.17; 1.48 0.06 12.49; 2.71 5.14 13.65; 3.92 6.74 15.08; 5.13 5.14 6.00; 3.92 0.01 7.22; 5.13 5.14 8.55; 3.92 0.01 9.85; 5.14 5.14 11.16; 3.91 0.08 12.49; 5.13 5.13 13.65; 6.37 6.71 15.08; 5.13 1.72 6.00; 1.48 3.43 7.22; 5.14 1.72 8.55; 1.48 3.43 9.86; 5.14 1.71 11.14; 1.48 3.36 12.52; 5.15 1.70 13.91; 1.48 3.59 15.20; 2.70 1.72 6.00; 3.92 3.43 7.22; 2.70 1.72 8.55; 3.92 3.43 9.85; 2.69 1.72 11.14; 3.92 3.37 12.43; 2.68 1.70 13.91; 3.90 3.47 14.94"}, "run_times": ["structure search with the learned potential PET-MAD and D3 (95 atoms): 356 s on 16 vCPUs (AMD EPYC).", "r²SCAN+rVV10 relaxation of the stack in our DFT code (95 atoms): 853 s on 16 vCPUs (AMD EPYC).", "r²SCAN+rVV10 gating of the stack with frozen ions in our DFT code, 2 runs (95 atoms): 545 to 606 s each on 16 vCPUs (AMD EPYC).", "r²SCAN+rVV10 dielectric response of the bulk crystal in our DFT code (9 atoms): 28 s on 16 vCPUs (AMD EPYC)."]}